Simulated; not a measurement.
{"formula": "Ca2AlMoO6", "space_group": "P2_1/c", "property": "phonon spectrum", "method": {"name": "harmonic phonons by finite displacements in r²SCAN+U", "program": "The DFT code for the forces and phonopy 4.13 for the interpolation, with our own scripts for the force constants and sums", "known_error": "In our tests of r²SCAN on magnetic insulators, mostly with a U, the highest optical frequency at Γ, without any longitudinal shift, was typically 1% from the measured one and at worst 35% (17 crystals), and the entropy, which lacks the spins' part, up to 22% too low (4)."}, "notes": ["The force constants are from frozen waves at 8 distinct wavevectors, on a superlattice that is at least 10 Å across.", "The LO–TO splitting is from Born charges and ε∞ found by perturbation theory with PBEsol+U, on the crystal as relaxed in PBEsol+U, with a U of 4.38 eV on Mo, so the longitudinal modes and the highest frequency are less sure than the rest.", "The sums over the modes are given whether or not the crystal survives to each temperature, and leave out anharmonicity, thermal expansion and the spins' part.", "An instability between the calculated wavevectors could be missed, as could a weak one to a uniform strain.", "The Debye temperature is that of a Debye spectrum with the same mean frequency, and can lie far from the usual one, which rests on the sound waves.", "The dispersion's lines are in the reciprocal axes of the conventional cell, and run from Γ up to the wave that doubles the primitive cell. A point with * is interpolated, which is least sure for the lowest branches, and can make a real mode imaginary. At ζ = 0 the longitudinal modes have their shift for that direction.", "Wavevectors q are in the reciprocal axes of the conventional cell.", "The remaining notes are on the crystal's structure and ground state.", "The gap in r²SCAN+U may be too narrow, but a U on Mo or W can also open a gap in a crystal that is really a metal.", "r²SCAN+U can choose the wrong magnetic order, or give one to a crystal that really has none.", "A U can give moments to a compound with one d electron that really has none, as it does the metal SrVO₃, and VO₂, whose ions really pair."], "values": {"has_imaginary_modes": false, "highest_frequency_cm-1": 826, "optical_frequencies_at_gamma_cm-1": [132, 142, 148, 152, 163, 168, 177, 180, 193, 195, 207, 208, 211, 221, 223, 228, 249, 254, 276, 276, 289, 290, 297, 303, 316, 326, 334, 339, 346, 347, 348, 360, 365, 379, 386, 413, 427, 439, 450, 450, 463, 484, 491, 494, 526, 562, 562, 581, 620, 629, 632, 636, 647, 649, 725, 796, 826], "frequencies_at_zone_boundary_cm-1": {"q = (0, 0, 1/2)": [92, 92, 101, 101, 152, 152, 167, 167, 176, 176, 180, 180, 197, 197, 213, 213, 223, 223, 239, 239, 251, 251, 282, 282, 295, 295, 316, 316, 336, 336, 347, 347, 356, 356, 370, 370, 389, 389, 422, 422, 448, 448, 472, 472, 489, 489, 515, 515, 565, 565, 607, 607, 630, 630, 645, 645, 750, 750, 815, 815], "q = (1/2, 0, 0)": [95, 113, 121, 132, 144, 153, 161, 161, 164, 174, 186, 195, 202, 211, 216, 220, 233, 246, 247, 253, 265, 265, 268, 279, 284, 311, 313, 323, 334, 345, 350, 359, 360, 372, 381, 398, 404, 407, 420, 428, 430, 441, 454, 456, 483, 503, 520, 524, 532, 544, 545, 553, 632, 653, 658, 666, 797, 798, 799, 802], "q = (1/2, 1/2, 1/2)": [99, 99, 132, 132, 132, 132, 166, 166, 175, 175, 189, 189, 190, 190, 207, 207, 219, 219, 269, 269, 284, 284, 293, 293, 300, 300, 318, 318, 330, 330, 347, 347, 362, 362, 372, 372, 385, 385, 403, 403, 450, 450, 482, 482, 491, 491, 535, 535, 575, 575, 619, 619, 630, 630, 667, 667, 752, 752, 788, 788], "q = (0, 1/2, 1/2)": [106, 106, 127, 127, 137, 137, 151, 151, 164, 164, 202, 202, 212, 212, 234, 234, 238, 238, 263, 263, 264, 264, 285, 285, 307, 307, 321, 321, 341, 341, 344, 344, 365, 365, 386, 386, 405, 405, 412, 412, 435, 435, 457, 457, 488, 488, 525, 525, 541, 541, 546, 546, 647, 647, 662, 662, 802, 802, 802, 802], "q = (1/2, 0, 1/2)": [115, 115, 125, 125, 143, 143, 156, 156, 179, 179, 189, 189, 206, 206, 214, 214, 235, 235, 238, 238, 254, 254, 270, 270, 297, 297, 324, 324, 340, 340, 344, 344, 367, 367, 394, 394, 411, 411, 419, 419, 441, 441, 450, 450, 507, 507, 517, 517, 532, 532, 601, 601, 629, 629, 651, 651, 786, 786, 800, 800], "q = (0, 1/2, 0)": [123, 123, 132, 132, 139, 139, 152, 152, 166, 166, 189, 189, 204, 204, 223, 223, 237, 237, 249, 249, 259, 259, 289, 289, 310, 310, 323, 323, 335, 335, 345, 345, 371, 371, 382, 382, 399, 399, 418, 418, 433, 433, 457, 457, 509, 509, 516, 516, 541, 541, 601, 601, 620, 620, 658, 658, 792, 792, 800, 800], "q = (1/2, 1/2, 0)": [125, 125, 125, 125, 142, 142, 150, 150, 164, 164, 183, 183, 215, 215, 222, 222, 234, 234, 256, 256, 264, 264, 275, 275, 316, 316, 325, 325, 332, 332, 343, 343, 365, 365, 377, 377, 406, 406, 426, 426, 430, 430, 460, 460, 490, 490, 537, 537, 545, 545, 628, 628, 638, 638, 661, 661, 772, 772, 786, 786]}, "dispersion_cm-1": {"(ζ, 0, 0)": {"ζ = 0": [0, 0, 0, 132, 145, 148, 152, 163, 168, 177, 180, 193, 195, 207, 208, 212, 223, 228, 234, 249, 254, 276, 276, 290, 297, 303, 316, 317, 326, 339, 346, 347, 347, 348, 365, 379, 386, 413, 420, 432, 439, 450, 463, 484, 489, 494, 526, 538, 562, 562, 581, 624, 629, 633, 636, 649, 725, 763, 796, 826], "ζ = 1/4*": [81, 89, 122, 129, 137, 155, 161, 166, 180, 185, 185, 189, 192, 202, 205, 210, 218, 222, 236, 236, 259, 278, 282, 284, 303, 306, 318, 325, 330, 331, 350, 355, 357, 364, 378, 385, 395, 400, 418, 419, 432, 454, 455, 474, 491, 506, 511, 542, 543, 550, 561, 599, 623, 645, 647, 652, 764, 775, 798, 821], "ζ = 1/2": [95, 113, 121, 132, 144, 153, 161, 161, 164, 174, 186, 195, 202, 211, 216, 220, 233, 246, 247, 253, 265, 265, 268, 279, 284, 311, 313, 323, 334, 345, 350, 359, 360, 372, 381, 398, 404, 407, 420, 428, 430, 441, 454, 456, 483, 503, 520, 524, 532, 544, 545, 553, 632, 653, 658, 666, 797, 798, 799, 802]}, "(0, ζ, 0)": {"ζ = 0": [0, 0, 0, 132, 142, 148, 153, 163, 168, 177, 180, 195, 198, 208, 211, 216, 221, 223, 239, 249, 254, 276, 287, 289, 291, 303, 316, 326, 327, 334, 340, 347, 348, 360, 365, 365, 386, 401, 427, 439, 450, 450, 463, 484, 485, 491, 522, 530, 562, 562, 581, 620, 632, 636, 644, 647, 725, 776, 796, 826], "ζ = 1/4*": [71, 78, 113, 127, 138, 154, 158, 164, 166, 173, 189, 196, 198, 203, 206, 213, 227, 231, 241, 246, 257, 272, 291, 292, 297, 308, 315, 327, 329, 331, 351, 353, 356, 357, 375, 378, 392, 396, 423, 428, 439, 448, 456, 477, 478, 509, 520, 524, 549, 559, 582, 615, 625, 629, 652, 653, 753, 782, 797, 822], "ζ = 1/2": [123, 123, 132, 132, 139, 139, 152, 152, 166, 166, 189, 189, 204, 204, 223, 223, 237, 237, 249, 249, 259, 259, 289, 289, 310, 310, 323, 323, 335, 335, 345, 345, 371, 371, 382, 382, 399, 399, 418, 418, 433, 433, 457, 457, 509, 509, 516, 516, 541, 541, 601, 601, 620, 620, 658, 658, 792, 792, 800, 800]}, "(0, 0, ζ)": {"ζ = 0": [0, 0, 0, 132, 142, 148, 152, 163, 168, 177, 187, 193, 195, 207, 208, 220, 223, 228, 229, 249, 254, 276, 276, 290, 290, 297, 307, 316, 326, 339, 346, 347, 348, 360, 365, 379, 386, 409, 413, 429, 439, 450, 463, 484, 491, 494, 523, 526, 562, 562, 581, 629, 630, 636, 644, 649, 725, 749, 796, 826], "ζ = 1/4*": [49, 55, 90, 122, 131, 152, 152, 165, 171, 182, 184, 196, 198, 204, 208, 217, 219, 232, 235, 243, 244, 276, 280, 283, 294, 295, 296, 324, 330, 340, 343, 346, 350, 360, 363, 383, 387, 402, 417, 423, 442, 451, 464, 480, 490, 492, 518, 519, 563, 565, 588, 626, 630, 631, 644, 648, 737, 751, 802, 824], "ζ = 1/2": [92, 92, 101, 101, 152, 152, 167, 167, 176, 176, 180, 180, 197, 197, 213, 213, 223, 223, 239, 239, 251, 251, 282, 282, 295, 295, 316, 316, 336, 336, 347, 347, 356, 356, 370, 370, 389, 389, 422, 422, 448, 448, 472, 472, 489, 489, 515, 515, 565, 565, 607, 607, 630, 630, 645, 645, 750, 750, 815, 815]}}, "density_of_states": {"bin_width_cm-1": 50, "percent_of_modes": [0, 1, 8, 11, 12, 9, 11, 10, 8, 5, 7, 4, 6, 2, 0, 5, 2]}, "mean_frequency_cm-1": 371, "mean_frequency_by_element_cm-1": {"Ca": 208, "Al": 399, "Mo": 272, "O": 437}, "debye_temperature_of_the_mean_frequency_K": 712, "widest_gap_cm-1": 58, "branch_groups": [{"branches": 56, "range_cm-1": [0, 667], "kinetic_energy_percent": {"O": 58, "Ca": 21, "Al": 11, "Mo": 11}}, {"branches": 4, "range_cm-1": [725, 826], "kinetic_energy_percent": {"O": 94}}], "zero_point_energy_meV_per_atom": 69.0, "vibrational_free_energy_meV_per_atom": {"50 K": 69, "100 K": 68, "200 K": 61, "298 K": 46, "600 K": -33, "1000 K": -194}, "vibrational_entropy_J_per_K_mol_atoms": {"50 K": 0.6, "100 K": 3.3, "200 K": 10.7, "298 K": 17.4, "600 K": 32.3, "1000 K": 44.4}, "isochoric_heat_capacity_J_per_K_mol_atoms": {"50 K": 1.7, "100 K": 6.8, "200 K": 14.7, "298 K": 18.9, "600 K": 23.1, "1000 K": 24.2}, "isochoric_specific_heat_at_298_K_J_per_g_K": 0.631, "mean_on_site_force_constant_N_per_m": {"Ca": 121, "Al": 278, "Mo": 553, "O": 213}, "rms_displacement_along_one_axis_at_298_K_Å": {"Ca": 0.081, "Al": 0.06, "Mo": 0.052, "O": 0.076}, "rms_displacement_along_one_axis_at_0_K_Å": {"Ca": 0.048, "Al": 0.043, "Mo": 0.03, "O": 0.055}, "rms_displacement_by_axis_at_298_K_Å": {"Ca": {"a": 0.081, "b": 0.082, "c": 0.081}, "Al": {"a": 0.061, "b": 0.059, "c": 0.059}, "Mo": {"a": 0.052, "b": 0.052, "c": 0.052}, "O": {"a": 0.076, "b": 0.076, "c": 0.078}}}, "structure": {"cell": {"a": 5.328, "b": 5.372, "c": 9.264, "beta": 124.63}, "sites": [["Ca", "4e", 0.2402, 0.0378, 0.7467], ["Al", "2a", 0, 0, 0], ["Mo", "2d", 0.5, 0, 0.5], ["O", "4e", 0.1635, 0.2191, 0.4603], ["O", "4e", 0.2566, 0.7148, 0.4651], ["O", "4e", 0.3144, 0.0164, 0.2427]], "relaxed_in": "r²SCAN+U (U = 2.7 eV on Mo)", "starting_structure": "a calculated one from the Alexandria database"}, "ground_state": {"method": "r²SCAN+U", "program": "dft", "energy_above_hull_meV_per_atom": 8, "magnetic_order": "ferromagnetic"}, "notes_on_the_results": {"notes": ["The optical frequencies at Γ are without the shift of the longitudinal modes, which takes none above the highest.", "The zone's boundary is listed only where a wave doubles the cell. The softest mode there has 36% of its kinetic energy on Mo, 29% on Ca and 28% on O, and moves the atoms mostly along a.", "The forces are those of its calculated ferromagnetic order at 0 K."]}, "run_times": {"this_property": ["r²SCAN+U single point, 145 runs (spin-polarised): from 21 s (20 atoms, 128 k-points) to 3.9 min (40 atoms, 64 k-points) on 16 vCPUs, summing to 2.9 h.", "PBEsol+U single point, 4 runs (20 atoms, spin-polarised): from 8 s (24 k-points, light settings) to 19 s (48 k-points) on 4 vCPUs (AMD EPYC), summing to 52 s.", "PBEsol+U single point (20 atoms, 200 k-points, spin-polarised): 16 s on 16 vCPUs (AMD EPYC).", "PBEsol+U search for the lowest filling of the orbitals, 2 runs (20 atoms, 12 k-points, spin-polarised, light settings): 11 s to 1.8 min each on 4 vCPUs (AMD EPYC).", "PBEsol+U relaxation (20 atoms, 48 k-points, spin-polarised, 7 steps): 13 s on 16 vCPUs (AMD EPYC).", "PBEsol+U single point with band energies, 3 runs (20 atoms, 200 k-points, spin-polarised): from 16 s (bands at 40 k-points) to 25 s (bands at 98 k-points) on 16 vCPUs (AMD EPYC), summing to 58 s.", "PBEsol+U DFPT permittivity and Born charges with their ground state (20 atoms, 96 k-points, further k-points of its own for the field's response, spin-polarised): 1.8 min on 16 vCPUs (AMD EPYC).", "phonopy, phonon spectrum and thermal properties from given force constants (20 atoms): 8 s on 4 vCPUs (AMD EPYC).", "phonopy, phonon density of states from given force constants (20 atoms): 4 s on 4 vCPUs (AMD EPYC).", "phonopy, phonon dispersion from given force constants (20 atoms): 2 s on 4 vCPUs (AMD EPYC).", "Together these used 48 vCPU-hours."]}}